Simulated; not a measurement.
{"formula": "TlSbH2Cl8", "space_group": "P-1", "property": "refractive index and optical absorption", "method": {"name": "r²SCAN+rVV10 by independent particles, moved to HSE06's gap, without excitons, local fields, phonons or spin–orbit coupling", "program": "dft", "known_error": "In our tests on 54 crystals with direct gaps over 1.2 eV, it missed the refractive index measured below the gap by 3% on average, while Abbe numbers were about a quarter too high, and absorption near the edge was often only half the measured."}, "notes": ["Local fields would lower the index and the absorption most for light polarised perpendicular to its chains. If p, d or f levels of Tl and Sb form a band edge, spin–orbit coupling mixes them, which can brighten a weak or forbidden transition, though not one that parity forbids, and can shrink the spread between polarisations.", "The onsets share the error of HSE06's gap. In our tests on 31 oxides and halides of Zn, Cd, Ga, In, Ge, Sn or Sb, HSE06's gap was nearly always narrower than the measured one, by 0.55 eV on average.", "In our tests on five halides of Tl or Pb, HSE06's gap with the coupling was 0.4 to 1.0 eV narrower than the measured one.", "Coordinates of k are in the reciprocal axes of the conventional cell.", "The remaining notes are on the crystal's structure and ground state.", "Without spin–orbit coupling, the gap in r²SCAN+rVV10 of a halide of Tl or Pb is typically about 10% too narrow."], "caution": "The crystal's structure or ground state is in some doubt; see the notes after the results.", "structure": {"cell": {"a": 6.207, "b": 6.126, "c": 8.797, "alpha": 80.16, "beta": 75.56, "gamma": 77.74}, "sites": [["Tl", "1a", 0, 0, 0], ["Sb", "1b", 0, 0, 0.5], ["H", "2i", 0.2849, 0.543, 0.7348], ["Cl", "2i", 0.2442, 0.0939, 0.6406], ["Cl", "2i", 0.2385, 0.643, 0.4747], ["Cl", "2i", 0.2206, 0.1541, 0.2552], ["Cl", "2i", 0.3009, 0.4908, 0.8818]], "relaxed_in": "r²SCAN+rVV10", "starting_structure": "a calculated one from the Alexandria database"}, "values": {"refractive_index_at_long_wavelengths": 1.8, "electronic_permittivity": 3.26, "refractive_index_at_589_nm": 1.85, "refractive_index_at_589_nm_by_polarisation": {"at 17° from a": 1.82, "nearly perpendicular to the ac plane": 1.84, "at 8° from c": 1.9}, "birefringence_at_long_wavelengths": 0.078, "birefringence_at_589_nm": 0.083, "abbe_number": 20, "onset_of_direct_absorption_at_1_per_μm_eV": 3.24, "onset_above_band_gap_eV": 0.06, "onset_of_direct_absorption_at_10_per_μm_eV": 3.74, "direct_absorption_at_589_nm_per_μm": 0, "efficiency_of_an_ideal_solar_cell_0.5_μm_thick_by_direct_absorption_percent": 2.5}, "ground_state": {"method": "r²SCAN+rVV10", "program": "dft", "energy_above_hull_meV_per_atom": 33, "magnetic_order": "none"}, "notes_on_the_results": {"notes": ["Every transition is moved up by 0.74 eV, which makes the least direct gap 3.22 eV, as in HSE06. The band gap in HSE06 is 3.18 eV, and without phonons nothing is absorbed between the two.", "The transition across r²SCAN+rVV10's least direct gap, at the zone-boundary point k = (0, 0, 0.5), is weak: its Kane energy 2|p|²/m is 0.29 eV, as a mean over polarisations. No transition at that point up to 3.0 eV higher has a mean Kane energy of 1 eV.", "Some polarisation reaches 1 per μm at 3.22 eV, and at 3.44 eV all of them do, a spread of 0.22 eV. The first polarisation lies at 19° from c and the last at 40° from b, 87° apart.", "Up to 10 eV, the mean ε₂, smoothed by 0.1 eV, has peaks of 0.93 at 3.8 eV, 8.3 at 7.4 eV and 4.5 at 8.8 eV.", "Sunlight (AM1.5G) offers 1.1 mA/cm² above the band gap of 3.18 eV, of which a film 500 nm thick on a mirror, with no reflection at its front, absorbs 0.9. With only the radiative loss of a perfect absorber with that gap, a film's efficiency would be 2.5%.", "The remaining notes are on the crystal's structure and ground state.", "The crystal's relaxation moved far from the starting structure."]}, "run_times": {"this_property": ["HSE06 single point with band energies (12 atoms, 32 k-points, bands at 5 k-points): 10 s on 16 vCPUs (AMD EPYC).", "r²SCAN+rVV10 single point with independent-particle optics (12 atoms, 72 k-points, 36-point k-mesh for the optics, 100 bands, k·p interpolation between the k-points): 29 s on 16 vCPUs (Intel Xeon).", "r²SCAN+rVV10 single point with independent-particle optics (12 atoms, 72 k-points, 1 k-point for the optics, 22 empty bands): 9 s on 16 vCPUs (AMD EPYC).", "Together these used 13 vCPU-minutes."]}}